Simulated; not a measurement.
{"formula": "YNiSb", "space_group": "F-43m", "property": "lattice thermal conductivity", "of": {"temperature_K": 300}, "method": {"name": "the phonons' Boltzmann equation with three-phonon, four-phonon and isotope scattering, and wave-like tunnelling between branches, on forces from r²SCAN", "program": "The DFT code, phono3py 4.13 and FourPhonon 1.3, with our own scripts for the force constants", "known_error": "In our test of r²SCAN near 300 K on 44 crystals that are bonded in three dimensions, it lay typically 13% above single crystals' measured values and 50% above polycrystals', and one in ten was off by a factor of 2."}, "notes": ["The conductivity is a mean over directions, for the perfect lattice as it is at 0 K, whether or not that survives to this temperature.", "The force constants were fitted to the forces in 78 randomly displaced supercells, with Born charges found by perturbation theory with r²SCAN.", "The strongest bonds set the cubic forces' share, which says little of a loosely held atom.", "The carriers' medians are weighted by the heat that each mode carries, and that of the free path needn't be the product of the other two. These medians follow whichever modes still carry the heat, so more scattering can raise them.", "Branches are counted from the lowest at each wavevector.", "The phonons' mesh has 4,913 wavevectors, and a listed mode's share of the heat is that of all its equivalent wavevectors together. The modes nearest Γ also stand for the longer waves that the mesh misses, so their shares, and those of the lowest frequencies, depend on the mesh.", "Tunnelling between branches is in the conductivity, and is left out of the shares of the heat and of the medians.", "The grains' walls are taken to scatter every phonon.", "Wavevectors q are in the reciprocal axes of the conventional cell.", "The values leave out spin–orbit coupling."], "caution": "The crystal's structure or ground state is in some doubt; see the notes after the results.", "structure": {"cell": {"a": 6.33}, "sites": [["Y", "4a", 0, 0, 0], ["Ni", "4c", 0.25, 0.25, 0.25], ["Sb", "4b", 0.5, 0.5, 0.5]], "relaxed_in": "r²SCAN", "starting_structure": "a measured one from the Crystallography Open Database"}, "values": {"conductivity_W_per_m_K": 9.1, "isotopically_pure_conductivity_W_per_m_K": 9.3, "conductivity_in_100_nm_grains_W_per_m_K": 6.7, "frequency_below_which_heat_is_carried_in_100_nm_grains_cm-1": {"50%": 105, "90%": 147}, "percent_of_heat_by_the_lowest_three_branches_in_100_nm_grains": 85, "lattice_thermal_diffusivity_mm2_per_s": 4.9, "isochoric_heat_capacity_MJ_per_m3_K": 1.87, "heat_carriers": {"median_free_path_nm": 24, "median_speed_km_per_s": 2.6, "median_lifetime_ps": 9.3, "percent_of_heat_capacity_that_carries_half_the_heat": 4.4}, "frequency_below_which_heat_is_carried_cm-1": {"50%": 98, "90%": 142}, "percent_of_heat_by_frequency_cm-1": {"0 to 20": 6, "20 to 40": 9, "40 to 60": 9, "60 to 80": 11, "80 to 100": 16, "100 to 120": 18, "120 to 140": 19, "140 to 160": 7, "over 160": 4}, "percent_of_heat_by_branch": {"1": 17, "2": 25, "3": 45, "4": 6, "5": 1, "6": 1, "7 to 9": 4}, "modes_that_carry_the_most_heat": [{"branch": 3, "at": "q = (1/17, 1/17, 1/17)", "equivalent_wavevectors": 8, "frequency_cm-1": 26, "speed_km_per_s": 4.8, "lifetime_ps": 54, "percent_of_heat": 2.7}, {"branch": 2, "at": "q = (1/17, 1/17, 1/17)", "equivalent_wavevectors": 8, "frequency_cm-1": 17, "speed_km_per_s": 3.1, "lifetime_ps": 110, "percent_of_heat": 2.2}, {"branch": 1, "at": "q = (1/17, 1/17, 1/17)", "equivalent_wavevectors": 8, "frequency_cm-1": 17, "speed_km_per_s": 3.1, "lifetime_ps": 110, "percent_of_heat": 2.2}, {"branch": 3, "at": "q = (2/17, 0, 0)", "equivalent_wavevectors": 6, "frequency_cm-1": 33, "speed_km_per_s": 5.3, "lifetime_ps": 45, "percent_of_heat": 1.9}, {"branch": 3, "at": "q = (3/17, 1/17, 1/17)", "equivalent_wavevectors": 24, "frequency_cm-1": 52, "speed_km_per_s": 5.0, "lifetime_ps": 14, "percent_of_heat": 1.6}, {"branch": 2, "at": "q = (2/17, 2/17, 0)", "equivalent_wavevectors": 12, "frequency_cm-1": 29, "speed_km_per_s": 3.3, "lifetime_ps": 53, "percent_of_heat": 1.4}, {"branch": 3, "at": "q = (7/17, 3/17, 1/17)", "equivalent_wavevectors": 48, "frequency_cm-1": 112, "speed_km_per_s": 3.9, "lifetime_ps": 12, "percent_of_heat": 1.4}, {"branch": 3, "at": "q = (5/17, 3/17, 1/17)", "equivalent_wavevectors": 48, "frequency_cm-1": 88, "speed_km_per_s": 4.3, "lifetime_ps": 8.8, "percent_of_heat": 1.3}], "heat_capacity_weighted_anharmonic_linewidth_percent_of_frequency": 0.79, "cubic_forces_at_classical_thermal_displacements_percent_of_harmonic": 14, "four_phonon_percent_of_heat_carrying_phonons_scattering": 12, "tunnelling_percent_of_conductivity": 1}, "measured": ["Measured: thermal conductivity 2.3 W/(m K) (300 K, lattice part)."], "ground_state": {"method": "r²SCAN", "program": "dft", "energy_above_hull_meV_per_atom": 0, "magnetic_order": "none"}, "notes_on_the_results": {"notes": ["The conductivity would be 15% higher without four-phonon scattering, and 1% lower in the relaxation-time approximation.", "Our own correction for the longest sound waves, which phono3py's mesh samples poorly, gives 5% of the conductivity.", "By the fitted force constants, the lowest optical mode at Γ is 165 cm⁻¹, with 56% of its kinetic energy on Ni and 42% on Sb; and the lowest mode of the waves that double the cell, at X, is 96 cm⁻¹, moving the atoms mostly across the wavevector, with 54% of its kinetic energy on Sb and 39% on Y.", "A separate calculation of its harmonic spectrum, by frozen waves, found no imaginary mode at its own wavevectors.", "The remaining notes are on the crystal's structure and ground state.", "Without spin–orbit coupling, a narrow gap in r²SCAN of a compound of Sb, Te, Hg or Tl can be too wide as well as too narrow."]}, "run_times": {"this_property": ["Drawing of randomly displaced supercells: 1 s on 4 vCPUs (AMD EPYC).", "r²SCAN single point, 82 runs: from 11 s (18 atoms, 48 k-points) to 58 s (30 atoms, 80 k-points) on 16 vCPUs (AMD EPYC), summing to 32 min.", "r²SCAN DFPT permittivity and Born charges with their ground state (3 atoms, 7×7×7 k-mesh, further k-points of its own for the field's response): 15 s on 4 vCPUs (AMD EPYC).", "phono3py and FourPhonon, phonon Boltzmann transport with three-phonon scattering and randomly sampled four-phonon processes, after a fit of force constants to given forces (3 atoms, 4,913 three-phonon q-points): 99 s on 16 vCPUs (AMD EPYC).", "Together these used 9.0 vCPU-hours."]}}